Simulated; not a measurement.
{"series": "The ions of PHₙ(vinyl), in the gas", "what_changes": "the number of H ligands, n", "about": "These values are gathered from the members' own records, and the series may have further members that aren't given here. A pair of members is compared in the methods that have both. The methods disagree on it if two put it in opposite orders, each by more than any stated margin, and it's otherwise too close to tell if one is within that margin. Signs are counted likewise. A percentage is null where the mean size is within the margin. Agreement between methods doesn't show that they're right.", "quantities": [{"quantity": "the vertical ionisation energy, in eV", "methods_and_checks": ["Single points in PySCF, in a triple-zeta basis with diffuse functions (quadruple zeta for CCSD(T)), on ωB97X-D3(BJ) structures, with a shared spin–orbit shift and, unless the value is vertical, zero-point energy. A member may never have been made. The check that follows covers only the members that are marked as within it. On 58 measured vertical ionisation energies of main-group molecules (all closed-shell, and mostly halides, hydrides and organics), ωB97M-V is off by a mean of 0.14 eV (1.3%), which passes the limit of 3% that was set beforehand, as do its trends."], "members": [{"member": "P(vinyl)", "note": "P(vinyl) has 1 further P–C contact at a bonding distance (1.87 Å).", "ωB97M-V": 9.39, "PBE0-D3(BJ)": 9.42, "r²SCAN-D4": 9.39, "B2GP-PLYP-D3(BJ)": 9.53, "CCSD(T)": 9.68}, {"member": "PH2(vinyl)", "ωB97M-V": 9.77, "PBE0-D3(BJ)": 9.63, "r²SCAN-D4": 9.57, "B2GP-PLYP-D3(BJ)": 9.69, "CCSD(T)": 9.82}], "agreement": {"margin": 0.05, "all methods": {"on_each_member's_sign": {"agree": 2, "disagree": 0}, "on_each_pair's_order": {"agree": 1, "disagree": 0}}, "PBE0-D3(BJ) against ωB97M-V": {"on_each_member's_sign": {"agree": 2, "disagree": 0}, "on_each_pair's_order": {"agree": 1, "disagree": 0}, "mean_difference": -0.055, "mean_absolute_difference_as_percent_of_the_mean_size": 0.9, "mean_absolute_difference_in_changes_between_members_as_percent_of_their_mean_size": 44.7}, "r²SCAN-D4 against ωB97M-V": {"on_each_member's_sign": {"agree": 2, "disagree": 0}, "on_each_pair's_order": {"agree": 1, "disagree": 0}, "mean_difference": -0.1, "mean_absolute_difference_as_percent_of_the_mean_size": 1.0, "mean_absolute_difference_in_changes_between_members_as_percent_of_their_mean_size": 52.6}, "B2GP-PLYP-D3(BJ) against ωB97M-V": {"on_each_member's_sign": {"agree": 2, "disagree": 0}, "on_each_pair's_order": {"agree": 1, "disagree": 0}, "mean_difference": 0.03, "mean_absolute_difference_as_percent_of_the_mean_size": 1.1, "mean_absolute_difference_in_changes_between_members_as_percent_of_their_mean_size": 57.9}, "CCSD(T) against ωB97M-V": {"on_each_member's_sign": {"agree": 2, "disagree": 0}, "on_each_pair's_order": {"agree": 1, "disagree": 0}, "mean_difference": 0.17, "mean_absolute_difference_as_percent_of_the_mean_size": 1.8, "mean_absolute_difference_in_changes_between_members_as_percent_of_their_mean_size": 63.2}}}, {"quantity": "the adiabatic ionisation energy, in eV", "methods_and_checks": ["Single points in PySCF, in a triple-zeta basis with diffuse functions (quadruple zeta for CCSD(T)), on ωB97X-D3(BJ) structures, with a shared spin–orbit shift and, unless the value is vertical, zero-point energy. A member may never have been made. Each ion has the lowest form that any start reached. Other isomers weren't searched for, and may lie lower. The check that follows covers only the members that are marked as within it. On 34 measured adiabatic ionisation energies of main-group molecules (mostly small hydrides, halides and alkyls, and none of Ga, In, Sn or Zn), ωB97M-V is off by a mean of 0.16 eV (1.6%), which passes the limit of 3% that was set beforehand, as do its trends."], "members": [{"member": "P(vinyl)", "note": "P(vinyl) has 1 further P–C contact at a bonding distance (1.87 Å). P(vinyl)⁺ has 1 stretched or broken P–C bond (2.62 Å). So this value isn't comparable with an intact ion's.", "ωB97M-V": 8.72, "PBE0-D3(BJ)": 8.76, "r²SCAN-D4": 8.76, "B2GP-PLYP-D3(BJ)": 8.65, "CCSD(T)": 8.85}, {"member": "PH2(vinyl)", "ωB97M-V": 8.7, "PBE0-D3(BJ)": 8.53, "r²SCAN-D4": 8.44, "B2GP-PLYP-D3(BJ)": 8.61, "CCSD(T)": 8.76}], "agreement": {"margin": 0.05, "all methods": {"on_each_member's_sign": {"agree": 2, "disagree": 0}, "on_each_pair's_order": {"agree": 0, "disagree": 0, "too_close_to_tell": 1}}, "PBE0-D3(BJ) against ωB97M-V": {"on_each_member's_sign": {"agree": 2, "disagree": 0}, "on_each_pair's_order": {"agree": 0, "disagree": 0, "too_close_to_tell": 1}, "mean_difference": -0.065, "mean_absolute_difference_as_percent_of_the_mean_size": 1.2, "mean_absolute_difference_in_changes_between_members_as_percent_of_their_mean_size": null}, "r²SCAN-D4 against ωB97M-V": {"on_each_member's_sign": {"agree": 2, "disagree": 0}, "on_each_pair's_order": {"agree": 0, "disagree": 0, "too_close_to_tell": 1}, "mean_difference": -0.11, "mean_absolute_difference_as_percent_of_the_mean_size": 1.7, "mean_absolute_difference_in_changes_between_members_as_percent_of_their_mean_size": null}, "B2GP-PLYP-D3(BJ) against ωB97M-V": {"on_each_member's_sign": {"agree": 2, "disagree": 0}, "on_each_pair's_order": {"agree": 0, "disagree": 0, "too_close_to_tell": 1}, "mean_difference": -0.08, "mean_absolute_difference_as_percent_of_the_mean_size": 0.9, "mean_absolute_difference_in_changes_between_members_as_percent_of_their_mean_size": null}, "CCSD(T) against ωB97M-V": {"on_each_member's_sign": {"agree": 2, "disagree": 0}, "on_each_pair's_order": {"agree": 0, "disagree": 0, "too_close_to_tell": 1}, "mean_difference": 0.095, "mean_absolute_difference_as_percent_of_the_mean_size": 1.1, "mean_absolute_difference_in_changes_between_members_as_percent_of_their_mean_size": null}}}, {"quantity": "the peak of the total cross section for ionisation by electrons, in Å²", "methods_and_checks": ["The binary-encounter-Bethe (BEB) model, on PySCF's Hartree–Fock orbitals with its threshold moved to DFT's ionisation energy, or on G₀W₀'s levels from ωB97X-D3(BJ). Both have core potentials beyond Ne. On 13 measured peak cross sections of main-group molecules (etchants, CO2 and halides of Si, Ga, Ge and Sn), BEB on Hartree–Fock's levels is off by a mean of 1.54 Å² (20.6%), and it misses the limits that were set beforehand (20% in values, 50% in their differences, and 85% of those with the right sign). On those 13, BEB on G₀W₀'s levels is off by 22.7%, and misses the limits too. On 7 more (alcohols, oxides of nitrogen and C2H2), which are too few to judge, the two are off by 12.5% and 20.6%, or 16.1% and 19.5% with a rough value for SiMe4."], "members": [{"member": "P(vinyl)", "note": "P(vinyl) has 1 further P–C contact at a bonding distance (1.87 Å).", "BEB on Hartree–Fock's levels": 8.51, "BEB on G₀W₀'s levels": 9.08}, {"member": "PH2(vinyl)", "BEB on Hartree–Fock's levels": 9.15, "BEB on G₀W₀'s levels": 9.78}], "agreement": {"BEB on G₀W₀'s levels against BEB on Hartree–Fock's levels": {"on_each_member's_sign": {"agree": 2, "disagree": 0}, "on_each_pair's_order": {"agree": 1, "disagree": 0}, "mean_difference": 0.6, "mean_absolute_difference_as_percent_of_the_mean_size": 6.8, "mean_absolute_difference_in_changes_between_members_as_percent_of_their_mean_size": 9.4}}}, {"quantity": "the mean static electronic polarisability, in Å³", "methods_and_checks": ["ωB97M-V without its VV10 term, in PySCF, with all electrons in x2c-TZVPPall and diffuse functions. The polarisability is the electronic part alone, from the dipole in small static fields. The check that follows covers only the members that are marked as within it. On 16 measured polarisabilities (of hydrides, halides, three metallocenes and OsO4), ωB97M-V is off by a mean of 0.31 Å³ (3.6%), which passes the limit of 6% that was set beforehand, as do its trends."], "members": [{"member": "P(vinyl)", "note": "P(vinyl) has 1 further P–C contact at a bonding distance (1.87 Å).", "ωB97M-V": 7.15}, {"member": "PH2(vinyl)", "ωB97M-V": 8.07}]}]}